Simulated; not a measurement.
{"formula": "HoYAc2O6", "space_group": "P2_1/c", "property": "relaxed structure and formation energy", "method": {"name": "r²SCAN", "program": "our DFT code", "known_error": "On compounds of trivalent lanthanides with 4f in the core in our tests, it missed measured volumes by 1.5% and five formation enthalpies by 0.1 eV per atom on average."}, "notes": ["A learned potential took the relaxation's first steps, and DFT finished it. No distortion of lower symmetry was looked for, except any that an order of spins or orbitals brings, so the crystal may be unstable against one.", "The values with spin–orbit coupling rest on a further run, with no atom moved. All the others leave it out. In our tests on six compounds, our DFT code and VASP differed by 0.01 eV per atom on average in the coupling's effect on the formation energy.", "The hull is built from a list of measured and predicted phases of these elements, in the same method. Most of those were relaxed by a learned potential and then loosely by DFT, which in a few left the potential's cell as it was.", "A label such as O1 counts that element's sites, in the structure's order.", "Our list of phases has no other structure of this formula, so none was compared.", "Ho is calculated as trivalent, with its 4f electrons held in the core, so their moment and levels are left out. Its PAW file is pslibrary's, regenerated with an added f projector that was set by agreement with VASP.", "Holding 4f in the core leaves false steps in formation energy from one lanthanide to the next. In our tests against measurement, and relative to La₂O₃, the sesquioxides in plain r²SCAN are bound too weakly by 0.4 eV for each Pr, 0.25 for Nd and 0.1 for Sm, and too strongly by up to 0.1 for Tb to Er and 0.2 for Tm. Gd's and Lu's, with 4f in the valence, are 0.15 and 0.2 too weak on that scale. The steps are smaller in alloys. The energy above the hull mostly cancels these steps. A frozen 4f shell overstates the lanthanides' contraction. In our r²SCAN tests against measured cells, insulators' volumes were typically 2% too large with Pr or Nd and 1 to 2% too small with Dy to Tm, against 0.5% too large with Y, La or Lu.", "Actinium has no stable isotope, so this crystal is radioactive.", "The gap in r²SCAN is usually too narrow, but the 4f levels that are left out, above all Pr's and Tb's, can really lie inside a wide gap, and make the real one narrower still.", "Its values with spin–orbit coupling are our DFT code's without it, plus the changes that VASP finds in r²SCAN, since our DFT code can't add it with our PAW files that hold 4f electrons in the core."], "structure": {"cell": {"a": 6.003, "b": 6.164, "c": 10.48, "beta": 124.92}, "sites": [["Ho", "2a", 0, 0, 0], ["Y", "2d", 0.5, 0, 0.5], ["Ac", "4e", 0.2367, 0.0468, 0.75], ["O", "4e", 0.1379, 0.2009, 0.4395], ["O", "4e", 0.2399, 0.6994, 0.4398], ["O", "4e", 0.3614, 0.0461, 0.2491]], "relaxed_in": "r²SCAN", "before_relaxation": {"source": "a calculated one from the Alexandria database", "space_group": "P2_1/c", "cell": {"a": 6.032, "b": 6.203, "c": 10.556, "beta": 124.82}, "sites": [["Ho", "2a", 0, 0, 0], ["Y", "2d", 0.5, 0, 0.5], ["Ac", "4e", 0.2356, 0.0472, 0.75], ["O", "4e", 0.1348, 0.2007, 0.4369], ["O", "4e", 0.2376, 0.699, 0.4374], ["O", "4e", 0.3653, 0.05, 0.2489]]}}, "values": {"formation_energy_eV_per_atom": -3.769, "energy_above_hull_meV_per_atom": 0, "band_gap_eV": 5.02, "gap_is_direct": false, "least_direct_gap_eV": 5.13, "density_g_per_cm3": 8.4, "volume_Å3_per_atom": 15.9, "magnetic_order_without_4f_moments": "none", "formation_energy_with_spin_orbit_eV_per_atom": -3.751, "band_gap_with_spin_orbit_eV": 4.97, "least_direct_gap_with_spin_orbit_eV": 5.08, "dimensions_of_bonding": 3, "is_polar": false, "nearest_neighbours_Å": {"Ho–O": 2.24, "Y–O": 2.25, "Ac–O": 2.47}, "neighbours": {"Ho": "6 O (2 at 2.24 and 4 at 2.26 Å) [HoO₆ octahedron]", "Y": "6 O (2 at 2.25, 2 at 2.27 and 2 at 2.28 Å) [YO₆ octahedron]", "Ac": "8 O at 2.47 to 3.10 Å [2 more O at 3.64 to 3.73 Å]", "O1": "1 Y at 2.25 Å, 1 Ho at 2.26 Å and 3 Ac (1 at 2.49, 1 at 2.84 and 1 at 3.10 Å)", "O2": "1 Ho at 2.24 Å, 1 Y at 2.27 Å and 3 Ac (1 at 2.49, 1 at 2.84 and 1 at 3.10 Å)", "O3": "1 Ho at 2.26 Å, 1 Y at 2.28 Å and 2 Ac at 2.47 and 2.62 Å"}, "shortest_distances_of_other_pairs_Å": {"Y–Ac": 3.52, "Ho–Ac": 3.52}, "lowest_mixture_of_other_formulas": [{"formula": "YAcO3", "space_group": "Pnma", "share_of_atoms": 0.467, "formation_energy_eV_per_atom": -3.748, "structure_is_by_analogy": true}, {"formula": "Ac2O3", "space_group": "P-3m1", "share_of_atoms": 0.267, "formation_energy_eV_per_atom": -3.6, "structure_is_from": "the Materials Project"}, {"formula": "Ho15YO24", "space_group": "C2", "share_of_atoms": 0.267, "formation_energy_eV_per_atom": -3.94, "structure_is_by_analogy": true}], "energy_above_that_mixture_meV_per_atom": -10}, "notes_on_the_results": {"notes": ["Through its 6 O, Ho shares faces with 2 Ac, edges with 4 Ac, and corners with 6 Y and 2 Ac. Through its 6 O, Y shares faces with 2 Ac, edges with 4 Ac, and corners with 6 Ho and 2 Ac. Through its 8 O, Ac shares faces with 1 Ho and 1 Y, edges with 2 Ho, 2 Y and 4 Ac, and corners with 1 Ho, 1 Y and 6 Ac.", "The formation energy is relative to hcp Ho (taken without spin, though weak 5d moments would lower that metal by about 20 meV per atom in r²SCAN with 4f frozen), hcp Y (ferromagnetic in r²SCAN, unlike the real metal; the moments lower that metal by about 40 meV per Y atom), fcc Ac and O₂ molecules.", "No moments survive from a start with parallel spins.", "The band gap is indirect, from a point near k = (0.33, 0.08, −0.33) to Γ. The least direct gap lies at Γ. Here k is in the reciprocal axes of the conventional cell.", "In VASP's r²SCAN, the gap with spin–orbit coupling is 4.98 eV, against 5.03 eV without it."]}, "run_times": {"relaxation_and_ground_state": ["The learned potential PET-OMat, first guess at the structure, which DFT may not use (20 atoms): 16 s on 4 vCPUs (Intel Xeon).", "Our DFT code, r²SCAN single point (20 atoms, 36 k-points, spin-polarised): 1.8 min on 4 vCPUs (Intel Xeon).", "Our DFT code, r²SCAN single point (20 atoms, 108 k-points): 17 s on 16 vCPUs (Intel Xeon).", "Our DFT code, r²SCAN relaxation (20 atoms, 36 k-points, 7 steps): 54 s on 16 vCPUs (Intel Xeon).", "Our DFT code, r²SCAN single point with band energies (20 atoms, 36 k-points, bands at 94 k-points): 27 s on 16 vCPUs (Intel Xeon).", "Our DFT code, r²SCAN single point with band energies, 2 runs (20 atoms, 36 k-points, bands at 15 k-points): 12 to 40 s each on 4 vCPUs."]}}